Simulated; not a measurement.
{"formula": "CuBS2", "space_group": "I-42d", "property": "point defect", "of": {"defect": "B on S's site"}, "method": {"name": "DD-RSH-CAM supercell at one k-point, with the atoms held where r²SCAN left them after a search in PBEsol, and corrected for its size", "program": "VASP 6.6.1, with our DFT code for the band gap and the permittivities, and pydefect 0.10.1 for the correction", "known_error": "This sort of defect wasn't checked systematically, but donors' levels deeper than 0.1 eV were 0.4 eV from measured ones on average, and anion vacancies' 0.2 eV."}, "notes": ["Charges from +1 to −3 were calculated, in a supercell of 64 atoms whose images lie 10.0 Å apart. There, at one mean-value k-point, away from Γ, VASP relaxed twelve defect structures with PBEsol, and then, with r²SCAN, the best at each charge that the defect held. A relaxation stops, often at its first step in the second functional, once it is predicted to gain under 4 meV more in the first or 8 meV in the second, and that gain is counted. One that runs out of steps may have up to 50 meV left. The size correction (after Kumagai and Oba) uses a static permittivity of 9.0 to 9.2 by axis.", "Only the nearest neighbours are listed, so longer bonds may be left out.", "The remaining notes are on the crystal's structure and ground state.", "r²SCAN puts Cu's and Ag's filled d levels too high, so such a compound's gap is typically 0.6 to 1.1 eV too narrow, and can close."], "caution": "Some of these results are doubtful; see the notes after them.", "structure": {"cell": {"a": 4.988, "c": 9.042}, "sites": [["Cu", "4a", 0, 0, 0], ["B", "4b", 0, 0, 0.5], ["S", "8d", 0.303, 0.25, 0.125]], "relaxed_in": "r²SCAN", "starting_structure": "a calculated one from the Materials Project"}, "values": {"host_band_gap_eV": 3.12, "stable_charges": [0, -1, -3], "further_charges_may_be_stable": true, "transition_levels": [{"charges": "0/-1", "above_valence_band_eV": 1.33, "below_conduction_band_eV": 1.79}, {"charges": "-1/-3", "above_valence_band_eV": 2.76, "below_conduction_band_eV": 0.36}]}, "ground_state": {"method": "r²SCAN", "program": "our DFT code", "energy_above_hull_meV_per_atom": 0, "magnetic_order": "none"}, "notes_on_the_results": {"notes": ["VASP then ran DD-RSH-CAM on five of the defect's structures and on the perfect cell, with the atoms held. Those are the states that were stable in r²SCAN or might become so, and the hybrid hasn't tested any other charge. The valence-band top is the perfect cell's highest level, moved by r²SCAN's step from its k-point to the true top, and the gap of 3.1 eV is DD-RSH-CAM's by our DFT code. DD-RSH-CAM's share of exact exchange falls from 100% at short range to 13% at long range, which is the inverse of the crystal's electronic permittivity, and is half way between at 0.3 Å. In our tests DD-RSH-CAM gives Cu₂O its measured gap, but makes those of CuCl, CuBr and CuI 0.5 to 0.8 eV too wide.", "A charge of +1 isn't counted, since its last carriers may belong to the host, and stay near the defect only in so small a cell. But it may be a real state of the defect.", "As the Fermi level rises through the gap, the defect's charge seems to go from +1 to 0, then −1, then −3. (+1/0) isn't settled, and came out 0.28 eV above the valence-band top and 2.84 eV below the conduction-band bottom. (0/−1) lies 1.33 eV above the valence-band top and 1.79 eV below the conduction-band bottom. (−1/−3) lies 2.76 eV above the valence-band top and 0.36 eV below the conduction-band bottom. It takes more than one electron at once, but there the charge −2 lies 0.03 eV higher, so near that a negative U isn't shown.", "Counting from the valence-band top, the study from r²SCAN's energies, in HSE06's gap of 2.8 eV, has (0/−1) at 1.15 eV; (−1/−3) at 2.49 eV. That puts (0/−1) 1.61 eV and (−1/−3) 0.28 eV below HSE06's conduction-band bottom. Not all of that study's levels are settled.", "At a charge of −3, it has 2 B at 1.56 Å and 2 Cu at 2.04 Å, where S had 2 B at 1.95 Å and 2 Cu at 2.26 Å, and 2 B atoms have moved 0.9 Å off their sites. At a charge of −1, it has 2 B at 1.71 Å and 2 Cu at 2.06 Å, where S had 2 B at 1.95 Å and 2 Cu at 2.26 Å, and lies 0.3 Å off the site. At a charge of 0, with one unpaired electron and 62% of the atoms' spin on one B and two Cu, it has 2 B at 1.73 Å and 2 Cu at 2.09 Å, where S had 2 B at 1.95 Å and 2 Cu at 2.26 Å, and lies 0.3 Å off the site. At a charge of +1, it has 2 B at 1.74 Å and 2 Cu at 2.08 to 2.14 Å, where S had 2 B at 1.95 Å and 2 Cu at 2.26 Å, and lies 0.3 Å off the site.", "At a charge of +1, DD-RSH-CAM leaves a force of 1.0 eV/Å, net of any in the perfect cell, on an atom, so that state might gain up to some tenths of an eV by relaxing."]}, "run_times": {"this_property": ["Our DFT code, r²SCAN DFPT permittivity and Born charges with their ground state (8 atoms, 128 k-points, 128-point k-mesh for the density and further k-points of its own for the field's response): 16 s on 4 vCPUs (AMD EPYC).", "Our DFT code, RPA@r²SCAN dielectric matrix at one q-point with its ground state (8 atoms, 9 k-points, 1,010 empty bands, 150 eV screening cutoff): 18 s on 16 vCPUs (AMD EPYC).", "Our DFT code, DD-RSH-CAM single point (8 atoms, 75 k-points): 14 s on 16 vCPUs (AMD EPYC).", "Our DFT code, DD-RSH-CAM's screened stand-in single point with band energies (8 atoms, 75 k-points, bands at 2 k-points): 26 s on 16 vCPUs (AMD EPYC).", "Our DFT code, r²SCAN single point (8 atoms, 75 k-points): 4 s on 4 vCPUs (AMD EPYC).", "Our DFT code, HSE06 single point with band energies (8 atoms, 75 k-points, bands at 2 k-points): 20 s on 16 vCPUs (AMD EPYC).", "Our DFT code, r²SCAN single point with band energies (8 atoms, 6×6×6 k-mesh, bands at 4 k-points): 6 s on 4 vCPUs (AMD EPYC).", "Our DFT code, r²SCAN DFPT Γ-point phonons, permittivity and Born charges with their ground state (8 atoms, 128 k-points, 128-point k-mesh for the density and further k-points of its own for the field's response): 12 s on 16 vCPUs (AMD EPYC).", "pydefect, finite-size charge corrections, 22 runs: 2 to 4 s each on 4 vCPUs (AMD EPYC), summing to 61 s.", "Its runs, timed or not, include those on the perfect crystal, and the semilocal search for the defect's structures."]}}